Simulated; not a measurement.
{"series": "On surfaces of HfF₄, a metal atom takes 4 I in exchange for the surface's halide", "what_changes": "the face or the site", "about": "These values are gathered from the members' own records, and the series may have further members that aren't given here. A pair of members is compared in the methods that have both. The methods disagree on it if two put it in opposite orders, each by more than any stated margin, and it's otherwise too close to tell if one is within that margin. Signs are counted likewise. A percentage is null where the mean size is within the margin. Agreement between methods doesn't show that they're right.", "quantities": [{"quantity": "the energy to take up the last ligand from its acid, in eV", "methods_and_checks": ["A model of a step in thermal atomic layer etching. Materials and reagents are varied systematically, so this pair needn't be a known or workable etch. Each value is the energy of its equation's right side less the left, so a large positive one is a very unfavourable step. What isn't in square brackets is a gas. Each gas is the one written molecule, though some would condense or form dimers, as those of Al and Ga do strongly. Plane-wave PAW DFT, with no zero-point terms. Learned potentials proposed the structures, r²SCAN+rVV10 converged them, and any other method is a single point on those. RPBE has no dispersion term, so can put a state that dispersion binds, as it does a large adsorbed molecule, far too high. This sort missed our check against the temperatures at which chlorosilanes and TiCl₄ begin to etch fluoride powders, which tests only an order. Over 17 cases, the energy of an atom's whole removal from one flat face in r²SCAN+rVV10 put 28 of 38 like pairs (74%) in the measured order, where the mark was 75% and chance gives 50%. Those cases rest on seven slabs, and no other ligand or sort of surface was tested. With two or more ligands on the atom, one search alone can miss a far lower form. "], "members": [{"member": "HfF₄(100)", "note": "[Hf with 3 I] + HI → [Hf with 4 I] + HF. With 3 I, a form with a ligand on a neighbouring atom may lie lower. With 3 I, a ligand is mainly bonded to a neighbouring Hf atom. With 4 I, a form with a ligand on a neighbouring atom may lie lower. With 4 I, 1 I lies under the surface, and no way there was calculated. So that state's energy isn't that of binding on top.", "r²SCAN+rVV10": 1.26, "HSE06-D3(BJ)": 0.89, "rev-vdW-DF2": 0.92, "RPBE": 0.53, "ωB97M-V": 1.3}, {"member": "HfF₄(100) with one added HfF₄ unit", "note": "[Hf with 3 I] + HI → [Hf with 4 I] + HF. It starts from a rebuilt surface, 0.09 eV below the prepared one in r²SCAN+rVV10, in which the Hf atom has 6 F as neighbours. HSE06-D3(BJ), rev-vdW-DF2 and above all RPBE put the prepared surface below the rebuilt one, which shifts their values wherever only one side is rebuilt. With 3 I, 1 of the surface's own F has gone to a new site, and that state's energy includes this, on which the methods can differ much. With 4 I, a form with a ligand on a neighbouring atom may lie lower. With 4 I, 1 of the surface's own F has gone to a new site, and that state's energy includes this, on which the methods can differ much.", "r²SCAN+rVV10": 0.7, "HSE06-D3(BJ)": 0.42, "rev-vdW-DF2": 0.67, "ωB97M-V": 0.64}, {"member": "amorphous HfF₄", "note": "[Hf with 3 I] + HI → [Hf with 4 I] + HF. By a learned potential, the surface with 4 I on its Hf atom and 4 F fewer is metastable by about 0.6 eV. Its own record lists a doubt.", "r²SCAN+rVV10": 1.16, "HSE06-D3(BJ)": 0.79, "rev-vdW-DF2": 1.02, "RPBE": 0.99, "ωB97M-V": 1.1}]}, {"quantity": "the energy for the atom to leave with its ligands, in eV", "methods_and_checks": ["A model of a step in thermal atomic layer etching. Materials and reagents are varied systematically, so this pair needn't be a known or workable etch. Each value is the energy of its equation's right side less the left, so a large positive one is a very unfavourable step. What isn't in square brackets is a gas. Each gas is the one written molecule, though some would condense or form dimers, as those of Al and Ga do strongly. Plane-wave PAW DFT, with no zero-point terms. Learned potentials proposed the structures, r²SCAN+rVV10 converged them, and any other method is a single point on those. RPBE has no dispersion term, so can put a state that dispersion binds, as it does a large adsorbed molecule, far too high. This sort missed our check against the temperatures at which chlorosilanes and TiCl₄ begin to etch fluoride powders, which tests only an order. Over 17 cases, the energy of an atom's whole removal from one flat face in r²SCAN+rVV10 put 28 of 38 like pairs (74%) in the measured order, where the mark was 75% and chance gives 50%. Those cases rest on seven slabs, and no other ligand or sort of surface was tested. With two or more ligands on the atom, one search alone can miss a far lower form. "], "members": [{"member": "HfF₄(100)", "note": "[Hf with 4 I] → [vacancy] + HfI₄. With 4 I, a form with a ligand on a neighbouring atom may lie lower. With 4 I, 1 I lies under the surface, and no way there was calculated. So that state's energy isn't that of binding on top.", "r²SCAN+rVV10": 1.84, "HSE06-D3(BJ)": 1.91, "rev-vdW-DF2": 1.19, "RPBE": -1.13, "ωB97M-V": 2.03}, {"member": "HfF₄(100) with one added HfF₄ unit", "note": "[Hf with 4 I] → [vacancy] + HfI₄. It starts from a rebuilt surface, 0.09 eV below the prepared one in r²SCAN+rVV10, in which the Hf atom has 6 F as neighbours. HSE06-D3(BJ), rev-vdW-DF2 and above all RPBE put the prepared surface below the rebuilt one, which shifts their values wherever only one side is rebuilt. With 4 I, a form with a ligand on a neighbouring atom may lie lower. With 4 I, 1 of the surface's own F has gone to a new site, and that state's energy includes this, on which the methods can differ much.", "r²SCAN+rVV10": 1.55, "HSE06-D3(BJ)": 1.55, "rev-vdW-DF2": 0.96, "ωB97M-V": 1.77}, {"member": "amorphous HfF₄", "note": "[Hf with 4 I] → [vacancy] + HfI₄. By a learned potential, the surface with 4 I on its Hf atom and 4 F fewer is metastable by about 0.6 eV. Its own record lists a doubt.", "r²SCAN+rVV10": 1.76, "HSE06-D3(BJ)": 1.95, "rev-vdW-DF2": 1.15, "RPBE": -1.09, "ωB97M-V": 1.99}]}, {"quantity": "the energy of the whole removal from this site, in eV", "methods_and_checks": ["A model of a step in thermal atomic layer etching. Materials and reagents are varied systematically, so this pair needn't be a known or workable etch. Each value is the energy of its equation's right side less the left, so a large positive one is a very unfavourable step. What isn't in square brackets is a gas. Each gas is the one written molecule, though some would condense or form dimers, as those of Al and Ga do strongly. Plane-wave PAW DFT, with no zero-point terms. Learned potentials proposed the structures, r²SCAN+rVV10 converged them, and any other method is a single point on those. RPBE has no dispersion term, so can put a state that dispersion binds, as it does a large adsorbed molecule, far too high. This sort missed our check against the temperatures at which chlorosilanes and TiCl₄ begin to etch fluoride powders, which tests only an order. Over 17 cases, the energy of an atom's whole removal from one flat face in r²SCAN+rVV10 put 28 of 38 like pairs (74%) in the measured order, where the mark was 75% and chance gives 50%. Those cases rest on seven slabs, and no other ligand or sort of surface was tested. With two or more ligands on the atom, one search alone can miss a far lower form. "], "members": [{"member": "HfF₄(100)", "note": "[surface] + 4 HI → [vacancy] + HfI₄ + 4 HF.", "r²SCAN+rVV10": 4.95, "HSE06-D3(BJ)": 4.05, "rev-vdW-DF2": 4.12, "RPBE": 2.28, "ωB97M-V": 5.05}, {"member": "HfF₄(100) with one added HfF₄ unit", "note": "[surface] + 4 HI → [vacancy] + HfI₄ + 4 HF. It starts from a rebuilt surface, 0.09 eV below the prepared one in r²SCAN+rVV10, in which the Hf atom has 6 F as neighbours. HSE06-D3(BJ), rev-vdW-DF2 and above all RPBE put the prepared surface below the rebuilt one, which shifts their values wherever only one side is rebuilt.", "r²SCAN+rVV10": 3.52, "HSE06-D3(BJ)": 2.43, "rev-vdW-DF2": 2.7, "RPBE": 0.7, "ωB97M-V": 3.63}, {"member": "amorphous HfF₄", "note": "[surface] + 4 HI → [vacancy] + HfI₄ + 4 HF. Its own record lists a doubt.", "r²SCAN+rVV10": 4.3, "HSE06-D3(BJ)": 3.55, "rev-vdW-DF2": 3.66, "RPBE": 2.19, "ωB97M-V": 4.42}], "agreement": {"margin": 0.03, "all methods but RPBE": {"on_each_member's_sign": {"agree": 3, "disagree": 0}, "on_each_pair's_order": {"agree": 3, "disagree": 0}}, "all methods": {"on_each_member's_sign": {"agree": 3, "disagree": 0}, "on_each_pair's_order": {"agree": 3, "disagree": 0}}, "HSE06-D3(BJ) against r²SCAN+rVV10": {"on_each_member's_sign": {"agree": 3, "disagree": 0}, "on_each_pair's_order": {"agree": 3, "disagree": 0}, "mean_difference": -0.913, "mean_absolute_difference_as_percent_of_the_mean_size": 21.5, "mean_absolute_difference_in_changes_between_members_as_percent_of_their_mean_size": 23.8}, "rev-vdW-DF2 against r²SCAN+rVV10": {"on_each_member's_sign": {"agree": 3, "disagree": 0}, "on_each_pair's_order": {"agree": 3, "disagree": 0}, "mean_difference": -0.763, "mean_absolute_difference_as_percent_of_the_mean_size": 17.9, "mean_absolute_difference_in_changes_between_members_as_percent_of_their_mean_size": 13.3}, "ωB97M-V against r²SCAN+rVV10": {"on_each_member's_sign": {"agree": 3, "disagree": 0}, "on_each_pair's_order": {"agree": 3, "disagree": 0}, "mean_difference": 0.11, "mean_absolute_difference_as_percent_of_the_mean_size": 2.6, "mean_absolute_difference_in_changes_between_members_as_percent_of_their_mean_size": 1.4}, "RPBE against r²SCAN+rVV10": {"on_each_member's_sign": {"agree": 3, "disagree": 0}, "on_each_pair's_order": {"agree": 3, "disagree": 0}, "mean_difference": -2.53, "mean_absolute_difference_as_percent_of_the_mean_size": 59.5, "mean_absolute_difference_in_changes_between_members_as_percent_of_their_mean_size": 49.7}}}, {"quantity": "the energy to take up the last ligand from another reagent, in eV", "methods_and_checks": ["A model of a step in thermal atomic layer etching. Materials and reagents are varied systematically, so this pair needn't be a known or workable etch. Each value is the energy of its equation's right side less the left, so a large positive one is a very unfavourable step. What isn't in square brackets is a gas. Each gas is the one written molecule, though some would condense or form dimers, as those of Al and Ga do strongly. Plane-wave PAW DFT, with no zero-point terms. Learned potentials proposed the structures, r²SCAN+rVV10 converged them, and any other method is a single point on those. RPBE has no dispersion term, so can put a state that dispersion binds, as it does a large adsorbed molecule, far too high. This sort missed our check against the temperatures at which chlorosilanes and TiCl₄ begin to etch fluoride powders, which tests only an order. Over 17 cases, the energy of an atom's whole removal from one flat face in r²SCAN+rVV10 put 28 of 38 like pairs (74%) in the measured order, where the mark was 75% and chance gives 50%. Those cases rest on seven slabs, and no other ligand or sort of surface was tested. With two or more ligands on the atom, one search alone can miss a far lower form. "], "members": [{"member": "HfF₄(100)", "note": "[Hf with 3 I] + SiI₄ → [Hf with 4 I] + SiFI₃. With 3 I, a form with a ligand on a neighbouring atom may lie lower. With 3 I, a ligand is mainly bonded to a neighbouring Hf atom. With 4 I, a form with a ligand on a neighbouring atom may lie lower. With 4 I, 1 I lies under the surface, and no way there was calculated. So that state's energy isn't that of binding on top.", "HSE06-D3(BJ)": 0.52, "rev-vdW-DF2": 0.42, "RPBE": 0.04, "ωB97M-V": 0.73}, {"member": "HfF₄(100) with one added HfF₄ unit", "note": "[Hf with 3 I] + SiI₄ → [Hf with 4 I] + SiFI₃. It starts from a rebuilt surface, 0.09 eV below the prepared one in r²SCAN+rVV10, in which the Hf atom has 6 F as neighbours. HSE06-D3(BJ), rev-vdW-DF2 and above all RPBE put the prepared surface below the rebuilt one, which shifts their values wherever only one side is rebuilt. With 3 I, 1 of the surface's own F has gone to a new site, and that state's energy includes this, on which the methods can differ much. With 4 I, a form with a ligand on a neighbouring atom may lie lower. With 4 I, 1 of the surface's own F has gone to a new site, and that state's energy includes this, on which the methods can differ much.", "r²SCAN+rVV10": 0.13, "HSE06-D3(BJ)": 0.04, "rev-vdW-DF2": 0.16, "ωB97M-V": 0.07}, {"member": "amorphous HfF₄", "note": "[Hf with 3 I] + SiI₄ → [Hf with 4 I] + SiFI₃. By a learned potential, the surface with 4 I on its Hf atom and 4 F fewer is metastable by about 0.6 eV. Its own record lists a doubt.", "r²SCAN+rVV10": 0.59, "HSE06-D3(BJ)": 0.42, "rev-vdW-DF2": 0.51, "RPBE": 0.5, "ωB97M-V": 0.53}]}, {"quantity": "the energy of the whole removal from this site by that reagent, in eV", "methods_and_checks": ["A model of a step in thermal atomic layer etching. Materials and reagents are varied systematically, so this pair needn't be a known or workable etch. Each value is the energy of its equation's right side less the left, so a large positive one is a very unfavourable step. What isn't in square brackets is a gas. Each gas is the one written molecule, though some would condense or form dimers, as those of Al and Ga do strongly. Plane-wave PAW DFT, with no zero-point terms. Learned potentials proposed the structures, r²SCAN+rVV10 converged them, and any other method is a single point on those. RPBE has no dispersion term, so can put a state that dispersion binds, as it does a large adsorbed molecule, far too high. This sort missed our check against the temperatures at which chlorosilanes and TiCl₄ begin to etch fluoride powders, which tests only an order. Over 17 cases, the energy of an atom's whole removal from one flat face in r²SCAN+rVV10 put 28 of 38 like pairs (74%) in the measured order, where the mark was 75% and chance gives 50%. Those cases rest on seven slabs, and no other ligand or sort of surface was tested. With two or more ligands on the atom, one search alone can miss a far lower form. "], "members": [{"member": "HfF₄(100)", "note": "[surface] + 4 SiI₄ → [vacancy] + HfI₄ + 4 SiFI₃.", "r²SCAN+rVV10": 2.67, "HSE06-D3(BJ)": 2.56, "rev-vdW-DF2": 2.12, "RPBE": 0.35, "ωB97M-V": 2.75}, {"member": "HfF₄(100) with one added HfF₄ unit", "note": "[surface] + 4 SiI₄ → [vacancy] + HfI₄ + 4 SiFI₃. It starts from a rebuilt surface, 0.09 eV below the prepared one in r²SCAN+rVV10, in which the Hf atom has 6 F as neighbours. HSE06-D3(BJ), rev-vdW-DF2 and above all RPBE put the prepared surface below the rebuilt one, which shifts their values wherever only one side is rebuilt.", "HSE06-D3(BJ)": 0.94, "ωB97M-V": 1.33}, {"member": "amorphous HfF₄", "note": "[surface] + 4 SiI₄ → [vacancy] + HfI₄ + 4 SiFI₃. Its own record lists a doubt.", "r²SCAN+rVV10": 2.02, "HSE06-D3(BJ)": 2.05, "rev-vdW-DF2": 1.65, "ωB97M-V": 2.12}]}]}